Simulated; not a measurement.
{"formula": "LaMoMnSi2", "space_group": "I-4m2", "property": "electric field gradients and quadrupole couplings", "method": {"name": "r²SCAN", "program": "dft", "known_error": "In our tests on 74 crystals, none a known magnet or with a U, 83 quadrupole couplings lay typically 10% from the measured ones, but small ones can be far off, and in four salts with nearly degenerate d orbitals Fe's Mössbauer splittings were mostly 1.6 to 3 times too large."}, "notes": ["The gradients are for atoms at rest. Vzz is the tensor's principal value of largest size. A coupling is the size of eQVzz/h, for the isotope's tabulated quadrupole moment Q (Stone, IAEA, INDC(NDS)-0833, 2021).", "The gradients are those of the magnetic state, whose order, uneven filling of the orbitals or slight distortion can give a site a gradient or an asymmetry that the structure's symmetry forbids. Where it makes a site's atoms differ, the largest is given. An NQR line leaves out the hyperfine field of that order, which would split it.", "The remaining notes are on the crystal's structure and ground state.", "r²SCAN can give a metal moments that are too large, or that the real one lacks, and can choose the wrong order."], "caution": "Some of these results are doubtful; see the notes after them.", "structure": {"cell": {"a": 4.088, "c": 11.171}, "sites": [["La", "2a", 0, 0, 0], ["Mo", "2c", 0, 0.5, 0.25], ["Mn", "2d", 0, 0.5, 0.75], ["Si", "4e", 0, 0, 0.3817]], "relaxed_in": "r²SCAN", "starting_structure": "a calculated one from the Alexandria database"}, "values": {"sites": {"La": {"Vzz_1e21_V_per_m2": -8.08, "asymmetry": 0.0, "isotope": "139La", "quadrupole_coupling_size_MHz": 40.2, "highest_NQR_line_MHz": 8.62}, "Mo": {"Vzz_1e21_V_per_m2": -5.68, "asymmetry": 0.0, "isotope": "95Mo", "quadrupole_coupling_size_MHz": 3.02, "highest_NQR_line_MHz": 0.906}, "Mn": {"Vzz_1e21_V_per_m2": 3.04, "asymmetry": 0.0, "Vzz_axis": "along c", "isotope": "55Mn", "quadrupole_coupling_size_MHz": 24.3, "highest_NQR_line_MHz": 7.28}, "Si": {"Vzz_1e21_V_per_m2": -2.86, "asymmetry": 0.86}}}, "ground_state": {"method": "r²SCAN", "program": "dft", "energy_above_hull_meV_per_atom": 65, "magnetic_order": "ferrimagnetic"}, "notes_on_the_results": {"notes": ["By Löwdin's projections, Mn's d orbitals hold 5.62 electrons, and dxy + dx²−y² − (dxz + dyz)/2 − dz² is +0.01, with z along the axis of Vzz. These counts move charge from anions to cations, so they compare only between sites with like neighbours, and to about 0.03 electron. A positive imbalance makes Vzz more positive, but uneven p orbitals, which aren't counted, often outweigh it.", "At La, Mo and Si, a coarser mesh of k-points may change the gradient by up to a quarter, or by 0.04 × 10²¹ V/m² where it is small.", "Where the asymmetry is near 1, Vzz's sign and axis say little."]}, "run_times": {"this_property": ["r²SCAN single point with electric field gradients (5 atoms, 4,000 k-points, spin-polarised): 53 s on 16 vCPUs (AMD EPYC).", "r²SCAN single point with electric field gradients (5 atoms, 2,048 k-points, spin-polarised): 1.9 min on 4 vCPUs (Intel Xeon).", "r²SCAN single point (5 atoms, 864 k-points, spin-polarised): 70 s on 4 vCPUs (AMD EPYC).", "Together these used 26 vCPU-minutes."]}}